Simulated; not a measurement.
{"formula": "Sc3CuAl", "space_group": "Cmcm", "property": "magnetic ground state among collinear orders", "method": {"name": "r²SCAN", "program": "dft", "known_error": "On metals with no moment on V to Ni or in an f shell in our tests, it told rightly whether a magnet has a net moment or is an antiferromagnet in 4 of 7, gave moments to 7 of 18 that have no magnetic order, and made weak magnets' moments several times too large. Its competing phases and elements may have used any of our builds. Put on one zero, their energies agreed within 0.13 meV per atom in nine of ten, but about one magnetic run in fifty ended in another state."}, "notes": ["The moments are spins alone, and a site's is that within a sphere whose radius is about 0.4 of its atom's shortest bond.", "A label such as Sc1 counts that element's sites, in the structure's order.", "The polarisation is averaged over about 0.1 eV.", "r²SCAN can give a metal moments that are too large, or that the real one lacks, and can choose the wrong order."], "caution": "Some of these results are doubtful; see the notes after them.", "values": {"magnetic_order": "ferromagnetic", "kind_of_order_is_decided_in_this_method": false, "net_moment_μB_per_formula_unit": 1.49, "magnetisation_T": 0.17, "site_moments_μB": {"Sc1": 0.39, "Sc2": 0.05, "Sc3": 0.35}, "spin_polarisation_at_fermi_level_percent": 23, "list_of_orders": [{"order": "parallel spins", "energy_meV_per_magnetic_atom": 0}, {"order": "spins opposed in none of the Sc1–Sc1 pairs at 3.20 Å and half at 4.72 Å (0.4 μB on only half of the Sc)", "energy_meV_per_magnetic_atom": 8.8}, {"order": "spins opposed in half of the Sc3–Sc3 pairs at 4.72 Å (0.4 μB on only half of the Sc)", "energy_meV_per_magnetic_atom": 9.3}]}, "structure": {"cell": {"a": 4.723, "b": 17.792, "c": 4.718}, "sites": [["Sc", "4c", 0, 0.061, 0.25], ["Sc", "4c", 0, 0.2493, 0.25], ["Sc", "4c", 0, 0.4361, 0.25], ["Cu", "4c", 0, 0.6583, 0.25], ["Al", "4c", 0, 0.8443, 0.25]], "relaxed_in": "r²SCAN", "starting_structure": "a calculated one from the Alexandria database"}, "ground_state": {"method": "r²SCAN", "program": "dft", "energy_above_hull_meV_per_atom": 74}, "notes_on_the_results": {"notes": ["By their coarse meshes of k-points, the list's energies can be several meV off.", "The magnetic order is undecided, since the lowest states are too close to rank with confidence. One of them has opposed spins and no net moment, and the values are for another.", "This is the lowest state found from 20 collinear starts. The list's distances and energies, per magnetic atom, are from rougher runs with fewer k-points, on the structure relaxed from parallel spins. An order that turns over less often, as with two layers up and two down, or unevenly, as with one spin in four, lies closer to parallel spins, at +3.2 meV per magnetic atom with the full k-points, but isn't counted as the best other state. The list leaves out further states, from +13.1 up. The atoms that count as magnetic here are 2/3 of the Sc."]}}